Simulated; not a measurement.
{"formula": "Na2Te4O9", "space_group": "P-1", "property": "large polarons", "method": {"name": "r²SCAN, by Fröhlich's model and Feynman's solution of it, from the band masses, the Born charges and the vibrations at Γ", "program": "dft", "known_error": "In our tests on six simple semiconductors and halides, the electrons' coupling lay within 20% of the value that follows from measurements in five (listed by Devreese, arXiv:cond-mat/0004497) and was half of it in CuCl (whose measured phonon we took from memory), and holes, edges of d or f bands and compounds of Pb, Bi or Po weren't tested."}, "notes": ["Spin–orbit coupling is left out. Where an edge is made of the levels of Te, other than s levels, it can change that carrier's mass severalfold, and the other values change with the mass.", "Masses are in electron masses, at the polar phonons' energy from each band edge, and α is the Fröhlich coupling. The model leaves out short-range forces, which can trap a carrier whatever its α.", "Here k is in the reciprocal vectors of the cell that is given.", "The remaining notes are on the crystal's structure and ground state.", "The gap in r²SCAN is typically 20 to 30% too narrow, by our tests."], "structure": {"cell": {"a": 6.901, "b": 7.389, "c": 10.528, "alpha": 109.88, "beta": 90.44, "gamma": 110.11}, "sites": [["Na", "2i", 0.0194, 0.3221, 0.3641], ["Na", "2i", 0.477, 0.7187, 0.4877], ["Te", "2i", 0.0133, 0.7864, 0.9912], ["Te", "2i", 0.0276, 0.8276, 0.3317], ["Te", "2i", 0.4572, 0.1326, 0.7841], ["Te", "2i", 0.4788, 0.2946, 0.1955], ["O", "2i", 0.0342, 0.3386, 0.8589], ["O", "2i", 0.0366, 0.3743, 0.5963], ["O", "2i", 0.0598, 0.996, 0.8845], ["O", "2i", 0.2815, 0.3588, 0.0927], ["O", "2i", 0.2846, 0.1861, 0.6665], ["O", "2i", 0.3322, 1.0007, 0.1135], ["O", "2i", 0.3387, 0.8311, 0.3343], ["O", "2i", 0.3388, 0.842, 0.7001], ["O", "2i", 0.3638, 0.3593, 0.3534]], "relaxed_in": "r²SCAN", "starting_structure": "a calculated one from the Materials Project"}, "values": {"electron_frohlich_coupling": 3.74, "electron_polaron_binding_meV": 189, "electron_polaron_mass_m_e": 3.0, "hole_frohlich_coupling": 6.39, "hole_polaron_binding_meV": null, "hole_polaron_mass_m_e": null, "mean_longitudinal_polar_phonon_meV": 48}, "ground_state": {"method": "r²SCAN", "program": "dft", "energy_above_hull_meV_per_atom": 0, "magnetic_order": "none"}, "notes_on_the_results": {"notes": ["ε∞ is 3.86 and ε₀ is 17.7, and 1/ε∞ − 1/ε₀, as a mean over directions, is 0.192. The longitudinal polar modes that screen most lie between 17 and 92 meV. One mean stands for them only roughly.", "Electrons, at the zone-boundary point k = (0.5, 0, −0.5): the conductivity mass is 1.2, and α uses ⟨√m⟩² = 1.2. Summed over the polar modes, α is 3.74, and with a mean phonon of 48 meV the length √(ħ/2mω) is 8.2 Å. The polaron is bound by 189 meV, and its mass is 3.0. Another valley at a point near k = (0.35, −0.48, 0.54), 0.10 eV further from the gap, is left out.", "Holes, at a point near k = (0.09, −0.39, 0.17): the conductivity mass is 3.3, and α uses ⟨√m⟩² = 3.5. Summed over the polar modes, α is 6.39, and with a mean phonon of 48 meV the length √(ħ/2mω) is 4.7 Å. The polaron is bound by 346 meV, and its mass is 47. With the band's anisotropy, the coupling adds to the polaron's mass, to first order, as α = 8.18 would in a round band. By direction and band, the masses run from about 1.4 to 13 or more, so one mass stands for them only roughly. The polaron's binding and mass count as no value, since so strongly coupled a carrier may well trap itself and hop, which a large polaron's model doesn't describe.", "Each band within 0.12 eV of an edge is calculated out to 0.4 Å⁻¹ from it, and interpolated smoothly between the calculated directions. The conductivity mass is from the carriers' mean squared speed in those bands, by Boltzmann's weights. Their kT is set to two fifths of the phonons' energy, so that a parabolic band's current would be carried at that energy.", "For the coupling and the range of masses, a band is taken as a parabola in each direction, which understates α and the polaron's mass where it flattens further out. Where it doesn't reach the phonons' energy, the parabola is fitted where it comes nearest to that, and is rough. In the coupling, a split-off band counts by its Boltzmann factor at 300 K, or is left out if it's over 0.04 eV away and flat in some direction. A polaron's mass is the conductivity mass times the factor that Feynman's whole solution gives for the ellipsoid that best fits its band."]}, "run_times": {"this_property": ["r²SCAN DFPT Γ-point phonons, permittivity and Born charges with their ground state (30 atoms, 24 k-points, further k-points of its own for the field's response): 2.5 min on 16 vCPUs (Intel Xeon).", "r²SCAN single point with band energies, 7 runs (30 atoms, 24 k-points): from 8 s (bands at 16 k-points) to 89 s (bands at 392 k-points) on 16 vCPUs (Intel Xeon), summing to 3.7 min.", "Together these used 99 vCPU-minutes."]}}